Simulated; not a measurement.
{"formula": "Pt5In", "space_group": "Cmmm", "property": "electric field gradients and quadrupole couplings", "method": {"name": "r²SCAN", "program": "dft", "known_error": "These runs use's own PAW data, which differ from the ground state's."}, "notes": ["The gradients are for atoms at rest. Vzz is the tensor's principal value of largest size. A coupling is the size of eQVzz/h, for the isotope's tabulated quadrupole moment Q (Stone, IAEA, INDC(NDS)-0833, 2021). A site's number counts its element's sites in the structure's order.", "Spin–orbit coupling is left out, which can move the gradients at and beside Pt and In. In our tests it moved some heavy elements' by next to nothing, and Bi's in Bi₂Se₃ by over half."], "caution": "Some of these results are doubtful; see the notes after them.", "structure": {"cell": {"a": 4.024, "b": 11.963, "c": 3.959}, "sites": [["Pt", "2a", 0, 0, 0], ["Pt", "4i", 0, 0.3299, 0], ["Pt", "4j", 0, 0.1645, 0.5], ["In", "2c", 0.5, 0, 0.5]], "relaxed_in": "r²SCAN", "starting_structure": "a calculated one from the Alexandria database"}, "values": {"sites": {"Pt1": {"Vzz_1e21_V_per_m2": -9.55, "asymmetry": 0.09, "Vzz_axis": "along b"}, "Pt2": {"Vzz_1e21_V_per_m2": -4.79, "asymmetry": 0.66, "Vzz_axis": "along a"}, "Pt3": {"Vzz_1e21_V_per_m2": 2.32, "asymmetry": 0.87, "Vzz_axis": "along b"}, "In": {"Vzz_1e21_V_per_m2": 2.05, "asymmetry": 0.33, "isotope": "115In", "quadrupole_coupling_size_MHz": 38.3, "highest_NQR_line_MHz": 6.33}}}, "ground_state": {"method": "r²SCAN", "program": "dft", "energy_above_hull_meV_per_atom": 4, "magnetic_order": "none"}, "notes_on_the_results": {"notes": ["By Löwdin's projections in the DFT code, Pt1's d orbitals hold 9.02 electrons, and dxy + dx²−y² − (dxz + dyz)/2 − dz² is +0.05, with z along the axis of Vzz; Pt2's d orbitals hold 9.01 electrons, and dxy + dx²−y² − (dxz + dyz)/2 − dz² is +0.05, with z along the axis of Vzz; Pt3's d orbitals hold 9.00 electrons, and dxy + dx²−y² − (dxz + dyz)/2 − dz² is −0.02, with z along the axis of Vzz. These counts move charge from anions to cations, so they compare only between sites with like neighbours, and to about 0.03 electron. A positive imbalance makes Vzz more positive, but uneven p orbitals, which aren't counted, often outweigh it.", "The gradient at Pt1, Pt2 and Pt3 is what is left of large parts that cancel.", "At In, a coarser mesh of k-points may change the gradient by up to a quarter, or by 0.04 × 10²¹ V/m² where it is small.", "We haven't compared a gradient at Pt1, Pt2 and Pt3 with measurement, so the known error doesn't cover it.", "Where the asymmetry is near 1, Vzz's sign and axis say little."]}, "run_times": {"this_property": ["r²SCAN single point with electric field gradients (6 atoms, 4,200 k-points): 2.3 min on 4 vCPUs (Intel Xeon).", "r²SCAN single point with electric field gradients on a coarser k-mesh as a check (6 atoms, 1,920 k-points): 42 s on 4 vCPUs (Intel Xeon).", "r²SCAN single point (6 atoms, 972 k-points): 21 s on 4 vCPUs (AMD EPYC).", "Together these used 13 vCPU-minutes."]}}